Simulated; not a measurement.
{"formula": "Ba3SrO4", "space_group": "Pm-3m", "property": "spin–orbit splittings at the band edges", "method": {"name": "r²SCAN with spin–orbit coupling", "program": "dft", "known_error": "In our tests on 11 semiconductors with no atom heavier than tellurium, r²SCAN's split-off energies were typically 5% under the measured ones (in Carrier and Wei, arXiv:cond-mat/0403409), while its gaps are usually too narrow, and its spin splittings have had only one test against measurement (Sakano et al., arXiv:1205.3005)."}, "notes": ["The bands, and so the gap, were made self-consistent with spin–orbit coupling, with no atom moved.", "The crystal has an inversion, which with time reversal keeps every level twofold, so no band's spins are split.", "The remaining notes are on the crystal's structure and ground state.", "The gap in r²SCAN is typically 20 to 30% too narrow, by our tests."], "caution": "Some of these results are doubtful; see the notes after them.", "values": {"r²SCAN_gap_without_the_coupling_eV": 2.51, "r²SCAN_gap_with_the_coupling_eV": 2.41, "valence_top_at": "Γ", "conduction_bottom_at": "Γ", "valence_spin_splitting_meV": 0, "valence_spin_splitting_coefficient_α_eV_Å": 0, "conduction_split_off_energy_eV": 0.01, "conduction_spin_splitting_meV": 0, "conduction_spin_splitting_coefficient_α_eV_Å": 0}, "structure": {"cell": {"a": 5.462}, "sites": [["Ba", "3c", 0, 0.5, 0.5], ["Sr", "1a", 0, 0, 0], ["O", "1b", 0.5, 0.5, 0.5], ["O", "3d", 0.5, 0, 0]], "relaxed_in": "r²SCAN", "starting_structure": "a calculated one from the Materials Project"}, "ground_state": {"method": "r²SCAN", "program": "dft", "energy_above_hull_meV_per_atom": 36, "magnetic_order": "none"}, "notes_on_the_results": {"notes": ["Without the coupling, the valence edge at Γ is a threefold level. With it, the second pair of levels there lies 86 meV lower than the first, and the third 86 meV lower. The closest fit to one threefold level has a split-off energy of 86 meV, with the reverse of the coupling's sign in p orbitals. That doesn't count as a value, since without the coupling another level lies only 251 meV beyond it, and may be among those pairs.", "Without the coupling, the conduction edge at Γ is a threefold level. With it, the edge there is twofold, counting spins, and a fourfold level lies 10 meV higher, which is the split-off energy.", "The remaining notes are on the crystal's structure and ground state.", "Another structure of this formula, one from Alexandria in space group Cmmm, lies 13 meV per atom below the crystal."]}, "run_times": {"this_property": ["r²SCAN+SOC single point with band energies (8 atoms, 54 k-points, with a search for the band edges over many further k-points): 6 s on 16 vCPUs (AMD EPYC)."]}}